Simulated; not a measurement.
{"formula": "Ag2PtF6", "space_group": "R-3", "property": "surface energy and band edges", "of": {"face": "(0 1 -1 2)", "termination": "F, with Ag at 0.19 Å beneath it as cut"}, "method": {"name": "r²SCAN+rVV10 on a slab, with HSE06 for the band edges that are marked so", "program": "dft", "known_error": "In our tests on ten faces, ionisation energies were on average 0.4 eV off in HSE06 and 0.8 in r²SCAN, and up to 1.1 and 1.7 too low (MgO), and seven faces' affinities 0.3 and 0.4 eV off on average, and up to 0.9 and 1.2; the surface energy is untested."}, "notes": ["The band edges are the crystal's own, and leave out the face's states in the gap.", "Layers, chains or molecules can stay where the learned potential left them, with forces under the limit, so the outer atoms' moves are unsure.", "The slab is bare and stoichiometric. A learned potential (PET-OMat) chose its cut and starting positions, from which r²SCAN+rVV10 relaxed it, with its middle held. A reconstruction may have been missed.", "The values leave out spin–orbit coupling.", "The remaining notes are on the crystal's structure and ground state.", "r²SCAN+rVV10 puts Cu's and Ag's filled d levels too high, so such a compound's gap is typically 1 to 2 eV too narrow, and can close."], "caution": "Some of these results are doubtful; see the notes after them.", "values": {"surface_energy_J_per_m2": 0.4, "ionisation_energy_eV": 7.92, "electron_affinity_eV": 5.35, "ionisation_energy_hse06_eV": 9.06, "electron_affinity_hse06_eV": 4.86, "gap_at_face_eV": 2.37, "filled_surface_states_above_valence_top_eV": 0.2, "tensile_surface_stress_averaged_over_directions_N_per_m": 0.3, "outer_atoms_move_out_from_slab_middle_A": {"F": -0.03}}, "structure": {"cell": {"a": 6.052, "c": 11.534}, "sites": [["Ag", "6c", 0, 0, 0.2899], ["Pt", "3a", 0, 0, 0], ["F", "18f", 0.0412, 0.2926, 0.0879]], "relaxed_in": "r²SCAN+rVV10", "starting_structure": "a calculated one, made by putting other elements into a structure from the Materials Project or the Crystallography Open Database and relaxing it with the learned potential PET-OMat", "slab": {"atoms": 45, "thickness_A": 19.4, "surface_cell": {"a": 5.2, "b": 6.05, "gamma": 90.0}}}, "ground_state": {"method": "r²SCAN+rVV10", "program": "dft", "energy_above_hull_meV_per_atom": 0, "magnetic_order": "none"}, "notes_on_the_results": {"notes": ["Relaxing moves Ag atoms by up to 1.8 Å, so the values are of a face that has rearranged, and may no longer end as it was cut.", "The cut breaks 12.7 Ag–F (2.45 to 2.56 Å) bonds per nm², besides 19.1 Ag–F (2.86 Å) contacts, for the two new faces together.", "The remaining notes are on the crystal's structure and ground state.", "The crystal's relaxation moved far from the starting structure."]}, "run_times": {"this_property": ["The learned potential PET-OMat, first guess at the structure, which DFT may not use (9 atoms): 10 s on 4 vCPUs (Intel Xeon).", "The learned potential PET-OMat, screening and relaxations of candidate slabs, 3 runs (at most 128 atoms): from 1.7 min (1 face) to 6.5 min (14 faces) on 16 vCPUs (AMD EPYC), summing to 10 min.", "r²SCAN+rVV10 relaxation in a fixed cell, 6 runs (cell with vacuum): from 10 s (27 atoms, 9 k-points, 6 steps) to 50 s (45 atoms, 16 k-points, 4 steps) on 16 vCPUs (AMD EPYC), summing to 2.8 min.", "r²SCAN+rVV10 single point, 7 runs: from 7 s (27 atoms, 4 k-points, cell with vacuum) to 17 s (27 atoms, 16 k-points, cell with vacuum) on 4 vCPUs (AMD EPYC), summing to 78 s.", "r²SCAN+rVV10 single point, 5 runs (16 k-points, cell with vacuum): from 10 s (27 atoms) to 24 s (45 atoms) on 16 vCPUs (AMD EPYC), summing to 89 s.", "r²SCAN+rVV10 single point with band energies, 3 runs (45 atoms, 16 k-points, cell with vacuum): from 21 s (bands at 8 k-points) to 49 s (bands at 29 k-points) on 16 vCPUs (AMD EPYC), summing to 1.9 min.", "r²SCAN+rVV10 single point with band energies, 2 runs (9 atoms, bands at 1 k-point): 5 s (4×4×4 k-mesh) and 6 s (80 k-points) on 4 vCPUs (AMD EPYC).", "HSE06 single point with band energies (9 atoms, 80 k-points, bands at 1 k-point): 19 s on 16 vCPUs (AMD EPYC).", "HSE06 single point, 3 runs (27 atoms, cell with vacuum): from 19 s (4 k-points) to 37 s (6 k-points) on 16 vCPUs (AMD EPYC), summing to 93 s.", "Together these used 4.9 vCPU-hours.", "These runs were for 3 cuts of its faces together."]}}